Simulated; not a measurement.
{"step": "AlH(CH3)2* → AlH(CH3)* + CH3*", "covered_by": "CO*, 8 in the cell, or 8.5 a nm²", "face": "NiAl(110)", "about": "Part of a network of reactions for the thermal atomic layer deposition of NiAl on itself. The slab was cut from the crystal at rev-vdW-DF2's lattice (a = 2.881 Å), and is 6.2 Å thick, with its lowest 50% of atoms held and Al and Ni outermost. In rev-vdW-DF2 it had the lowest surface energy of 8 endings of 5 low-index faces that aren't polar, each in its smallest cell, at chemical potentials midway between those of the film's equilibria with its two neighbouring solids. In rev-vdW-DF2's tests of this slab with Cl, CO and an adatom, a finer k-mesh than the energies' moved an energy of adsorption by up to 0.02 eV (1.2%), a wider cell (where the site was the same) by 0.01 eV (1.1%), and more held layers by 0.04 eV (2.9%), where the percentages are of those energies' mean size.", "method": "Plane-wave PAW DFT in our DFT code. rev-vdW-DF2 made the structures and vibrations, from starts that learned potentials proposed, and r²SCAN+rVV10, optB88-vdW and RPBE are single points on those structures. optB88-vdW is close kin to rev-vdW-DF2, so their agreement shows little. RPBE has no dispersion, so it binds large fragments too weakly, to the slab and to each other. A star marks what is adsorbed. Energies are electronic, with no zero-point energy unless they say so. PET-MAD ran with D3 dispersion. The slab is Al32Ni32, with its lowest 32 atoms held, in a cell of 0.94 nm² by 25 Å, with a dipole correction. Its k-mesh is 2×2 shifted for structures and 3×3 for energies, which are extrapolated from a Gaussian smearing of 0.2 eV. Each energy had a search for lower electronic states. rev-vdW-DF2's also tested for a magnet, and the other methods have spin only where it found one. In a bond or a structure the slab's atoms are marked (s) and the layer's (l), and z is from the slab's highest atom under the layer alone. Atoms count as bonded within 1.22 times the sum of their covalent radii plus 0.1 Å, and hollows of different stacking aren't told apart. Wavenumbers are with the slab held still, so by the reduced mass the stretch of a bond to one of its atoms is too low, by up to about half where that atom is much the lighter. The layer is held still too, so the stretch of a heavy atom's bond to one of its light atoms can be several times too low. The layer's copies are spectators, and whatever the equation names is added to them. Every structure has that same count, which stay whole on the slab but are arranged anew, and its energy is taken against the layer alone, as its own search arranged it, which needn't be the lowest way. What is added can squeeze the spectators into the rest of a small cell, which can cost more than on a wide face at this coverage. Only a metal atom that is added, bare or in a complex, may bond to spectators, and not if one of its ligands is their like. Any other bond to one counts as another species, and so as another step. Whether such a layer would form, or last at a process's temperature, isn't tested here. Each reactant and product is at its lowest found, in a cell of its own with the whole layer. But AlH(CH3)2* was sought by landing the free molecule, so a lower form may lie behind a barrier. A path may pass through such a form, and the values still count from the given one.", "the_layer_alone_in_rev-vdW-DF2": {"copies_by_their_bonds": {"C to 1 Ni": 8}}, "search": "The learned potential PET-MAD began 18 scans and 40 guesses with the bonds half made, tried tops in 64 further arrangements of the spectators, and refined the lowest. DFT tried 2 of its lowest paths, and a lower one may exist. Moves between sites, of the spectators too, are taken to be faster than the step.", "known_errors": ["Against 15 barriers of small molecules on Ru, Rh, Ir and NiAl, derived from measurements (three are those of functionals that match molecular beams, one of them RPBE), the mean absolute error was 0.41 eV (46% of the mean size) in rev-vdW-DF2, 0.50 (55%) in r²SCAN+rVV10, 0.35 (39%) in optB88-vdW and 0.16 (18%) in RPBE. On average rev-vdW-DF2 put the 7 from the gas 0.56 eV (77%) too low, the 5 splittings on the surface 0.29 eV (31%) too low and the 3 recombinations 0.28 eV (22%) too high. In rev-vdW-DF2, 29 differences between them of over 0.2 eV (0.87 on average) were 58% off, and 86% had the right sign. So rev-vdW-DF2 missed our pass mark (0.2 eV and 25%, with differences under 50% off and 85% right in sign). RPBE met it. Trends between faces are barely tested. No measured case had a halogen, a precursor or a large ligand, or was on Mo or a silicide.", "In all 26 whole reactions that were checked against tabulated enthalpies (of metal halides, carbonyls and RuO₄), all four methods put the way from the gaseous precursor to the film too far uphill, by a mean 1.6 to 1.9 eV a molecule (47% to 57% of the mean size). Their spread doesn't show this error, and how it's shared among the steps is unknown.", "That check is of clean faces. Among spectators only two values were checked, water's binding among O on Ru and CO's barrier to burning among O on Rh (with 0.44 of a layer, against the measured 0.5), and the mean absolute error was 0.18 eV (20% of the mean size) in rev-vdW-DF2, 0.33 (37%) in r²SCAN+rVV10, 0.18 (21%) in optB88-vdW and 0.27 (30%) in RPBE. These are too few for a pass.", "A lower arrangement may exist. A fragment that is no step's reactant has seldom had such a start.", "Of 161 random states and tops on covered faces, a search twice as long from another seed found one lower by over 0.1 eV for 29 (18%), by 1.12 eV at most, and only a higher one for 25. It found one for 1 of the 2 that had none.", "In 14 random cases with no spin in the narrower cells, VASP's r²SCAN+rVV10 gave the saddles' heights over their two ends within 0.008 eV of this program's on average (1.0% of their mean size), and 0.04 eV at worst."], "outcome": "The top is a saddle that was converged on DFT's forces, with a negative curvature along its mode. DFT relaxations from its two sides gave the structures before and after it. Those could stop at 0.05 eV/Å, so either may be a shelf and no true minimum.", "top_above_the_reactants_eV": {"covered": {"rev-vdW-DF2": 0.54, "r²SCAN+rVV10": 0.54, "optB88-vdW": 0.57, "RPBE": 0.86, "range": "0.32 eV, 51% of their mean size (0.03 eV without RPBE)"}, "clean": {"rev-vdW-DF2": 0.39, "r²SCAN+rVV10": 0.31, "optB88-vdW": 0.43, "RPBE": 0.53}}, "top_above_the_free_molecule_eV": {"covered": {"rev-vdW-DF2": -0.36, "r²SCAN+rVV10": -0.48, "optB88-vdW": -0.47, "RPBE": 1.31, "range": "1.79 eV, 273% of their mean size (0.12 eV without RPBE)", "signs": "differ, but only by RPBE's"}, "clean": {"rev-vdW-DF2": -1.4, "r²SCAN+rVV10": -1.78, "optB88-vdW": -1.29, "RPBE": -0.54}}, "top_above_the_products_eV": {"covered": {"rev-vdW-DF2": 0.27, "r²SCAN+rVV10": 0.19, "optB88-vdW": 0.32, "RPBE": 0.19, "range": "0.13 eV, 54% of their mean size (0.13 eV without RPBE)"}, "clean": {"rev-vdW-DF2": 0.11, "r²SCAN+rVV10": 0.2, "optB88-vdW": 0.04, "RPBE": 0.13}}, "reaction_energy_eV": {"covered": {"rev-vdW-DF2": 0.26, "r²SCAN+rVV10": 0.35, "optB88-vdW": 0.25, "RPBE": 0.67, "range": "0.42 eV, 110% of their mean size (0.10 eV without RPBE)", "signs": "agree"}, "clean": {"rev-vdW-DF2": 0.28, "r²SCAN+rVV10": 0.11, "optB88-vdW": 0.39, "RPBE": 0.39}}, "rise_of_the_top_from_the_clean_face_eV": {"rev-vdW-DF2": 1.04, "r²SCAN+rVV10": 1.3, "optB88-vdW": 0.83, "RPBE": 1.85, "range": "1.02 eV, 81% of their mean size (0.47 eV without RPBE)", "signs": "agree"}, "rates": {"about": "By transition-state theory, at kT/h over the highest in free energy of the top and the two sides, with no tunnelling, diffusion or count of equivalent paths. Where two fragments meet, a constant is per site, and is to be multiplied by both coverages. The adsorbate's atoms vibrate harmonically on a rigid slab, with imaginary modes and those under 50 cm⁻¹ raised to that, which understates the entropy of what is loosely bound. They leave out the layer's own vibrations and the entropy of its arrangements.", "°C": [200, 300, 400], "forward": {"rev-vdW-DF2_zero_point_change_to_the_top_eV": 0.0, "rev-vdW-DF2_prefactor_over_the_top_at_300_°C_per_s": "2.8e+12", "log10_rate_constant_per_s": {"rev-vdW-DF2": [6.7, 7.7, 8.4], "r²SCAN+rVV10": [6.6, 7.7, 8.4], "optB88-vdW": [6.3, 7.4, 8.1], "RPBE": [3.2, 4.8, 5.9], "range": [3.5, 2.9, 2.5], "range_without_RPBE": [0.4, 0.3, 0.3]}}, "backward": {"rev-vdW-DF2_zero_point_change_to_the_top_eV": -0.01, "rev-vdW-DF2_prefactor_over_the_top_at_300_°C_per_s": "4.8e+12", "log10_rate_constant_per_s": {"rev-vdW-DF2": [9.8, 10.3, 10.7], "r²SCAN+rVV10": [10.7, 11.0, 11.3], "optB88-vdW": [9.3, 9.9, 10.3], "RPBE": [10.7, 11.0, 11.3], "range": [1.4, 1.1, 1.0], "range_without_RPBE": [1.4, 1.1, 1.0]}}, "from_the_gas": {"about": "Of an ideal gas that is trapped at every collision, and then either leaves or takes this step, on 15 sites a nm². It assumes a free way to where the path begins, which may be a ready hole in the layer, so the real chance may be orders of magnitude lower.", "collisions_per_site_and_s_at_10_Pa": [11000.0, 9600.0, 8900.0], "log10_chance_per_collision_if_the_way_in_is_free": {"rev-vdW-DF2": [-3.5, -3.9, -4.2], "r²SCAN+rVV10": [-2.2, -2.9, -3.3], "optB88-vdW": [-2.3, -3.0, -3.4], "RPBE": [-21.3, -18.6, -16.7], "range": [19.1, 15.7, 13.4], "range_without_RPBE": [1.3, 1.0, 0.9]}}}, "in_rev-vdW-DF2": {"apart": {"AlH(CH3)2*": "H to 1 Al; Al to a spectator's O", "AlH(CH3)*": "H to 1 Ni; Al to a spectator's O (×2)", "CH3*": "C to 1 Al"}, "along_the_path": {"before": {"eV_against_the_top_on_the_structures_mesh": -0.56, "parting_Al1–C6_Å": 1.96, "bonded": "H to 1 Al; Al to a spectator's O"}, "top": {"eV_against_the_top_on_the_structures_mesh": 0.0, "parting_Al1–C6_Å": 2.42, "bonded": "C to 1 Al; H to 1 Al; Al to a spectator's O (×2)"}, "after": {"eV_against_the_top_on_the_structures_mesh": -0.05, "parting_Al1–C6_Å": 2.88, "bonded": "C to 1 Al; H to 1 Al; Al to a spectator's O (×2)"}}, "at_the_top": {"bonds_to_the_slab_Å": {"C6–Al(s)": [2.08], "H10–Al(s)": [1.87]}, "own_bonds_Å": {"Al1–C2": 1.94, "Al1–C6": 2.42, "Al1–H10": 1.66}, "bader_charge_e": 0.15, "bader_charges_e": {"Al1": 2.34, "C2": -0.73, "C6": -0.76}, "work_function_eV": {"the_layer_alone": 5.56, "with_it": 4.95}, "wavenumbers_cm-1": "96i 51 74 123 183 210 286 335 365 416 510 650 657 667 683 805 854 1186 1195 1397 1400 1405 1472 1607 2868 2944 2948 3001 3018 3030", "to_the_nearest_spectators_Å": ["Al1–O(l) 1.80", "Al1–O(l) 2.35", "H9–O(l) 2.39"], "structure_Å": "Al1 0.00 0.00 3.02; C2 -0.17 0.28 4.93; H3 0.75 0.70 5.35; H4 -0.37 -0.67 5.45; H5 -0.99 0.97 5.16; C6 -2.11 -1.06 2.49; H7 -2.90 -1.81 2.65; H8 -1.30 -1.59 3.05; H9 -2.45 -0.20 3.08; H10 -0.46 1.13 1.89; Al(s) -2.08 -0.93 0.42; Al(s) -0.44 1.38 0.04; O(l) 1.03 -1.35 2.41; O(l) 2.01 1.18 2.76; O(l) -3.46 1.95 2.74"}}, "notes": ["AlH(CH3)2* is bound differently on the clean face (Al to 2 Al and 2 Ni; H to 1 Ni), so the two faces' values are of unlike states.", "AlH(CH3)* is bound differently on the clean face (Al to 2 Al and 2 Ni; H to 1 Ni), so the two faces' values are of unlike states.", "The two faces' tops are bound in unlike ways, so their difference includes a change of path.", "In RPBE the reactant lies above the free molecule at this structure, so barriers and rates from that state mean little there."], "doubts": ["The barrier to getting through the layer from the gas has no estimate here, and may be what limits this step."], "run_times": ["a search for a fragment's layers with the learned potential PET-MAD (104 atoms): 2,151 s on 16 vCPUs (AMD EPYC).", "anneals by molecular dynamics, and relaxations with a learned potential, and not DFT (80 atoms): 96 s on one shared H100.", "relaxations with a learned potential, and not DFT (80 atoms): 1 s on one shared H100.", "rev-vdW-DF2 relaxation of a slab in our DFT code, 5 runs (80 atoms): 92 to 151 s each on 16 vCPUs (AMD EPYC, Intel Xeon).", "rev-vdW-DF2 single point on a slab in our DFT code, with a search for lower electronic states, 4 runs (80 to 90 atoms): 23 to 725 s each on 16 vCPUs (AMD EPYC, Intel Xeon).", "a search for a fragment's poses with the learned potential PET-MAD (74 atoms): 594 s on 16 vCPUs (AMD EPYC).", "a search for a step's saddles with the learned potential PET-MAD, 2 runs (74 to 90 atoms): 321 to 1,217 s each on 16 vCPUs (AMD EPYC).", "a search for a fragment's poses among spectators with the learned potential PET-MAD (90 atoms): 1,336 s on 16 vCPUs (Intel Xeon).", "rev-vdW-DF2 search for a saddle and its ends in our DFT code, with the learned potential PET-MAD choosing the steps (90 atoms): 2,016 s on 16 vCPUs (Intel Xeon).", "r²SCAN+rVV10 single point on a slab in our DFT code, with a search for lower electronic states, 2 runs (80 to 90 atoms): 121 to 148 s each on 16 vCPUs (AMD EPYC).", "optB88-vdW single point on a slab in our DFT code, with a search for lower electronic states, 2 runs (80 to 90 atoms): 31 to 50 s each on 16 vCPUs (AMD EPYC).", "RPBE single point on a slab in our DFT code, with a search for lower electronic states, 2 runs (80 to 90 atoms): 49 to 99 s each on 16 vCPUs (Intel Xeon).", "rev-vdW-DF2 force constants of an adsorbate by finite differences in our DFT code, 2 runs (90 atoms): 623 to 1,114 s each on 16 vCPUs (Intel Xeon)."]}